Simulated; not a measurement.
{"reaction": "Cu(OiPr) → Cu + OiPr", "what": "Loss of OiPr from isopropoxocopper as a radical, in the gas", "ligands": {"OiPr": "isopropoxo"}, "about": "Each species is calculated as one uncharged molecule in vacuum, in its lowest form found, whatever its form in a real solid, liquid or vapour. Molecules are chosen to fill series, and some have never been made.", "series": ["Loss of OiPr from M(OiPr) as a radical, in the gas", "Loss of X from CuX as a radical, in the gas"], "method": {"program": "The DFT code, in Gaussian basis sets, with all electrons and scalar relativity (X2C).", "structures": "Shapes, conformers and spins were searched with the learned potential OrbMol-v2. The lowest few of each spin were then relaxed in PBE0-D3(BJ), which also gave the harmonic vibrations. That used x2c-TZVPPall on C and H, and the energies' basis on other atoms.", "energies": "Single points on those structures, each with a search for lower electronic states, in x2c-TZVPPall (quadruple zeta from K on) with added diffuse functions, and with no counterpoise correction. Open shells are unrestricted, and so is a singlet where that lowers it. Each species has the spin that is lowest in ωB97M-V, which is the main method. ωB97M(2) is a double hybrid. Its second-order term can fail badly for a partly filled d shell, above all in the first row.", "CCSD(T)": "On restricted Hartree–Fock orbitals, in x2c-TZVPPall, plus MP2's change on going to x2c-QZVPPall with added diffuse functions. Hf to Hg instead have cc-pwCVTZ-PP and cc-pwCVQZ-PP, with core potentials. The valence is correlated, with any shells just under it, and the rest is frozen. It isn't extrapolated to a complete basis. Where CCSD(T)'s reference wasn't Hartree–Fock's lowest determinant, both runs of MP2 kept that reference, by maximum overlap. ", "thermal_terms": "An ideal gas at 1 bar, of rigid rotors with PBE0-D3(BJ)'s unscaled harmonic vibrations. The entropy of modes under about 100 cm⁻¹ is damped by Grimme's formula. Only one conformer counts, so entropies and free energies of floppy molecules are rough. All the methods share these terms, and the spin–orbit shift.", "charges_and_bond_orders": "Intrinsic charges and spin populations come from the DFT code's own form of intrinsic atomic orbitals, and bond orders are Wiberg–Mayer indices in similar orbitals.", "spin_orbit_coupling": "Only degenerate radicals' first-order lowering is counted, from their PBE0 orbitals, or for a free atom from the DFT code's built-in PBE atom."}, "check_against_measurements": "This reaction counts as unchecked, as the check had too few cases like it. On 30 measured transition metals' bond enthalpies (nearly all to F, Cl or methyl, and none of them to Zr or Hf), ωB97M-V is off by a mean of 18 kJ/mol (4.8%), and passes the marks that were set beforehand.", "check_of_the_search": "Of 139 random reactions that were searched again, with 2.5 times the effort and other random starts, 0 of 263 species and 2 of 32 saddles came out over 4 kJ/mol lower. The largest fall in a barrier was 41 kJ/mol (13%). The reaction enthalpies moved by a mean of 0.1 kJ/mol (0.04%). That leaves out 1 whose repeat hadn't ended.", "doubts": ["Some of these results are doubtful; see the notes after them."], "products_less_reactants": {"enthalpy_at_298_K_kJ_per_mol": {"ωB97M-V": 258.9, "PBE0-D3(BJ)": 237.3, "r²SCAN-D4": 260.4, "ωB97M(2)": 270.1, "CCSD(T)": 279.7}, "agreement": "The 5 values agree on its sign. They span 42 kJ/mol, or 16% of ωB97M-V's.", "its_parts_kJ_per_mol": {"ωB97M-V electronic energy": 262.8, "spin–orbit shift": 0.0, "PBE0-D3(BJ) zero-point energy": -6.4, "heating to 298 K": 2.5}, "PBE0-D3(BJ)_entropy_at_298_K_J_per_mol_K": 127, "ωB97M-V_Gibbs_energy_at_1_bar_kJ_per_mol": {"298 K": 221, "500 K": 194, "700 K": 167}, "D3(BJ)_dispersion's_part_of_PBE0's_value_kJ_per_mol": 7.1}, "the_broken_bond_in_PBE0-D3(BJ)": {"ligand": "OiPr", "distances_Å": {"Cu–O": 1.774}, "bond_order": 0.68, "relaxed_force_constant_N_per_m": 278, "ligand's_intrinsic_charge_e": -0.59, "ligand's_Bader_charge_e": -0.55, "electronic_energy_to_part_the_unrelaxed_fragments_kJ_per_mol": 244, "their_relaxation_afterwards_kJ_per_mol": {"the rest": 0, "the ligand": -3}}, "ceilings_on_the_rate": {"method": "A rough ceiling, as no path was searched: the equilibrium constant, times the rate at which the two products would rejoin if every collision of hard spheres 5 Å across did so, and at most kT/h. A barrier to rejoining, a change of spin or the need to line up makes the real rate lower, perhaps by powers of ten. It's the forward rate alone, in the high-pressure limit, so a small molecule at a reactor's pressure can be far slower, and a surface far faster. The rates aren't checked against measurements, and an error of 10 kJ/mol changes one 8-fold at 300 °C. The methods share their entropies, whose error can be tenfold too, and isn't in the spread.", "200 °C": {"log10_of_the_rate_per_s": {"ωB97M-V": -12.0, "PBE0-D3(BJ)": -9.6, "r²SCAN-D4": -12.2, "ωB97M(2)": -13.2, "CCSD(T)": -14.3}, "spread_across_methods_in_powers_of_ten": 4.7, "in_ωB97M-V": {"set_by": "the products' parting", "ΔH_kJ_per_mol": 259, "log10_of_the_prefactor_of_exp(−ΔH/RT)_per_s": 16.6}}, "300 °C": {"log10_of_the_rate_per_s": {"ωB97M-V": -7.0, "PBE0-D3(BJ)": -5.0, "r²SCAN-D4": -7.1, "ωB97M(2)": -8.0, "CCSD(T)": -8.9}, "spread_across_methods_in_powers_of_ten": 3.9, "in_ωB97M-V": {"set_by": "the products' parting", "ΔH_kJ_per_mol": 259, "log10_of_the_prefactor_of_exp(−ΔH/RT)_per_s": 16.6}}, "400 °C": {"log10_of_the_rate_per_s": {"ωB97M-V": -3.5, "PBE0-D3(BJ)": -1.8, "r²SCAN-D4": -3.6, "ωB97M(2)": -4.3, "CCSD(T)": -5.1}, "spread_across_methods_in_powers_of_ten": 3.3, "in_ωB97M-V": {"set_by": "the products' parting", "ΔH_kJ_per_mol": 259, "log10_of_the_prefactor_of_exp(−ΔH/RT)_per_s": 16.6}}}, "species": [{"species": "Cu(OiPr)", "name": "isopropoxocopper", "formula": "C3H7CuO", "spin": "singlet", "spins_tried": ["singlet", "triplet"], "starts_relaxed": {"by the learned potential": 30, "by DFT, until clearly higher": 4}, "in_PBE0-D3(BJ)": {"bonds_to_the_centre": [{"ligand": "OiPr", "count": 1, "distances_Å": {"Cu–O": 1.774}, "bond_order": 0.68, "relaxed_force_constant_N_per_m": 278, "ligand's_intrinsic_charge_e": -0.59}], "centre's_charge_e": {"intrinsic": 0.58, "Bader": 0.55}, "dipole_moment_D": 3.11, "highest_filled_level_eV": -6.37, "orbital_gap_eV": 3.84, "zero_point_energy_kJ_per_mol": 254.4, "entropy_at_298_K_J_per_mol_K": 339, "strongest_harmonic_infrared_bands_[cm⁻¹,km/mol]": [[1002, 45], [1197, 89], [1334, 48], [3097, 81], [3130, 46]], "atoms_Å": "Cu 0.000 0.000 0.000; C 0.784 -2.805 -1.414; C 0.553 -1.530 -2.207; C 1.863 -0.823 -2.510; O -0.373 -0.686 -1.593; H 1.426 -3.507 -1.952; H -0.166 -3.294 -1.198; H 1.270 -2.563 -0.461; H 0.095 -1.813 -3.169; H 2.363 -0.554 -1.571; H 1.678 0.094 -3.071; H 2.543 -1.456 -3.086"}}, {"species": "Cu", "name": "copper atom", "formula": "Cu", "spin": "doublet", "⟨S²⟩_in_ωB97M-V": 0.75, "in_PBE0-D3(BJ)": {"centre's_intrinsic_spin_population": 1.0, "dipole_moment_D": 0.0, "highest_filled_level_eV": -5.53, "orbital_gap_eV": 2.73, "zero_point_energy_kJ_per_mol": 0.0, "entropy_at_298_K_J_per_mol_K": 166, "atoms_Å": "Cu 0.000 0.000 0.000"}}, {"species": "OiPr", "name": "isopropoxyl radical", "formula": "C3H7O", "smiles": "CC(C)[O]", "spin": "doublet", "⟨S²⟩_in_ωB97M-V": 0.754}], "notes_on_the_results": {"doubts": ["The DFT code warned of Cu in CCSD(T) (reference not lowest), so that method's value is less sure."]}, "run_times": ["search over shapes, conformers and spins, with the learned potential OrbMol-v2, 2 runs (11 to 12 atoms): 14 to 31 s each on 4 vCPUs (AMD EPYC).", "PBE0-D3(BJ) relaxations and vibrations, in the DFT code, 3 runs (1 to 12 atoms): 16 to 387 s each on 4 vCPUs (AMD EPYC).", "single points in four functionals, with PBE0's charges and bond orders, in the DFT code, 3 runs (1 to 12 atoms): 23 to 625 s each on 4 vCPUs (AMD EPYC).", "CCSD(T) in a triple-zeta basis, and MP2 in a quadruple-zeta one, in the DFT code (12 atoms): 117 s on 16 vCPUs (AMD EPYC).", "CCSD(T) in a triple-zeta basis, and MP2 in a quadruple-zeta one, in the DFT code, 2 runs (1 atoms): 8 to 10 s each on 4 vCPUs (AMD EPYC).", "CCSD(T) in a triple-zeta basis, and MP2 in a quadruple-zeta one, in the DFT code (11 atoms): 95 s on 8 vCPUs (AMD EPYC).", "PBE0-D3(BJ) single points of the two unrelaxed fragments, in the DFT code (1 atoms): 14 s on 4 vCPUs (AMD EPYC)."]}